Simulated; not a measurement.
{"material": "amorphous Si₀.₈Al₀.₂O₁.₉ on InGaAs₂", "family": "amorphous insulators on silicon, germanium and other cubic channels", "design": {"channel": "InGaAs2", "host": "Si", "guest": "Al", "share": 0.2, "nitrogen": 0}, "what": "one cell of amorphous Si₀.₈Al₀.₂O₁.₉", "formula": "Al8O76Si32", "method": "Quenched from the melt with the learned potential PET-MAD, which also gave the vibrations, and relaxed with its cell in r²SCAN (our DFT code). The gap with vibrations is from one snapshot, so its difference from the gap at rest is noisy. A gap is at Γ. It passes over one filled level for every 20 anions, and up to as many empty ones that are spread over fewer than ten atoms. The optical permittivity is from r²SCAN in VASP.", "check_against_measurements": {"summary": "This method failed its check, against internal photoemission from one group on 12 channels and photoemission from seven groups on silicon. Between channels, a change in the insulator's conduction edge over the channel's valence edge was 0.68 eV off (root mean square), where 0.5 was allowed and predicting no change gives 0.70. A change of insulator was 0.69 eV off for electrons, against 0.64, and 0.87 for holes, against 0.92. Without silica, both were about twice as far off as predicting no change. Against internal photoemission, the conduction edges of insulators other than silica lay 0.5 eV too low on silicon, on average, and 0.5 eV too high on germanium. Barriers for holes were 0.7 eV too high on average, and Al₂O₃'s and HfO₂'s on silicon 0.9 to 2.3 eV too high. Nine of the alloy channels weren't compared, SiGe among them. The channel's gap, which the barrier for electrons subtracts, is unchecked, as are the density, the permittivity and the bonds.", "properties": {}}, "caveats": ["By our own rule, a cell is partly crystallised if its cations' strongest Bragg peak is over half a perfect crystal's. Glassy ones have 0.15 to 0.4 of it, and some lie between.", "The hybrid's gaps of these glasses can miss those of real films by about 2 eV either way. Silica's is 9.9 eV against a measured 8.9 (Afanas'ev and Stesmans, 2000)."], "quench_ps": 13.8, "partly_crystallised": false, "density_g_cm3": 2.328, "optical_permittivity_zz": 2.241, "gap_ev": {"r2scan": 5.43, "hse06": 6.562, "dielectric_dependent_pbe0": 9.377, "dielectric_dependent_pbe0_with_vibrations": 8.817}, "cations": {"Al": {"anions_around": 4.25, "median_bond_angstrom": 1.762}, "Si": {"anions_around": 4.031, "median_bond_angstrom": 1.616}}, "largest_force_left_ev_angstrom": 0.062, "structure_from_learned_potential": {"lattice_angstrom": [[11.901, 0.0, 0.0], [0.0, 11.901, 0.0], [0.0, 0.0, 11.901]], "sites_fractional": [["O", 0.6457, 0.9606, 0.1656], ["O", 0.1907, 0.8535, 0.5572], ["O", 0.7717, 0.6707, 0.6062], ["O", 0.3443, 0.9437, 0.6809], ["Si", 0.0736, 0.1492, 0.9265], ["Si", 0.1062, 0.9256, 0.3055], ["Al", 0.6087, 0.8327, 0.9134], ["Si", 0.8191, 0.6066, 0.3181], ["O", 0.4967, 0.104, 0.0823], ["O", 0.0542, 0.8585, 0.8071], ["O", 0.9916, 0.2959, 0.6576], ["Si", 0.9165, 0.2133, 0.1254], ["O", 0.6092, 0.5036, 0.7035], ["O", 0.288, 0.4257, 0.1771], ["Al", 0.6942, 0.6221, 0.718], ["Si", 0.048, 0.7509, 0.8866], ["Al", 0.9206, 0.2207, 0.5517], ["O", 0.4206, 0.547, 0.0993], ["O", 0.3866, 0.5287, 0.5366], ["Si", 0.3574, 0.9884, 0.3583], ["O", 0.0882, 0.8223, 0.2161], ["Si", 0.0513, 0.1685, 0.3346], ["O", 0.3326, 0.5892, 0.7531], ["Si", 0.7378, 0.0207, 0.8151], ["O", 0.2836, 0.8346, 0.1124], ["O", 0.395, 0.9165, 0.4683], ["Si", 0.4073, 0.4024, 0.4908], ["O", 0.0696, 0.2743, 0.8757], ["O", 0.5251, 0.4825, 0.2726], ["O", 0.636, 0.1663, 0.5108], ["O", 0.7984, 0.1416, 0.1228], ["O", 0.9221, 0.7188, 0.9083], ["O", 0.0165, 0.0706, 0.8335], ["Si", 0.8505, 0.4681, 0.8788], ["O", 0.8213, 0.1523, 0.6372], ["O", 0.9661, 0.562, 0.6289], ["O", 0.3711, 0.2497, 0.9636], ["O", 0.6788, 0.9587, 0.9161], ["O", 0.9569, 0.2258, 0.253], ["Si", 0.1683, 0.7622, 0.1263], ["Si", 0.7604, 0.0414, 0.2077], ["Si", 0.0561, 0.8728, 0.5462], ["O", 0.7315, 0.1, 0.3266], ["Si", 0.2689, 0.6184, 0.8691], ["O", 0.8962, 0.6375, 0.4246], ["O", 0.3057, 0.3194, 0.5454], ["O", 0.7098, 0.4285, 0.1605], ["O", 0.6495, 0.0467, 0.7098], ["Si", 0.6888, 0.2574, 0.8578], ["O", 0.0037, 0.1511, 0.0424], ["Si", 0.3251, 0.8648, 0.5727], ["Si", 0.3226, 0.6195, 0.616], ["Si", 0.3091, 0.1651, 0.8764], ["O", 0.644, 0.3046, 0.3312], ["O", 0.2443, 0.5207, 0.9611], ["O", 0.3523, 0.1186, 0.3879], ["O", 0.7108, 0.766, 0.0286], ["O", 0.8473, 0.9503, 0.775], ["Si", 0.3534, 0.8328, 0.9971], ["Al", 0.7522, 0.8214, 0.1612], ["O", 0.9765, 0.7697, 0.5834], ["Si", 0.283, 0.5358, 0.0937], ["O", 0.6361, 0.2718, 0.7204], ["Si", 0.8375, 0.4572, 0.1257], ["O", 0.0704, 0.0493, 0.2669], ["O", 0.3825, 0.3608, 0.3642], ["O", 0.7658, 0.148, 0.8605], ["O", 0.8991, 0.3433, 0.0845], ["Si", 0.9818, 0.9645, 0.7593], ["O", 0.1612, 0.2466, 0.3359], ["O", 0.7219, 0.5192, 0.3605], ["O", 0.7655, 0.7133, 0.255], ["Si", 0.394, 0.9486, 0.8056], ["Si", 0.6889, 0.1523, 0.6334], ["O", 0.9736, 0.4505, 0.8285], ["O", 0.0335, 0.8954, 0.4154], ["Al", 0.2891, 0.2476, 0.3975], ["O", 0.4818, 0.8768, 0.0434], ["O", 0.111, 0.7652, 0.0038], ["O", 0.2577, 0.2199, 0.7654], ["O", 0.3438, 0.7078, 0.9403], ["Si", 0.6502, 0.432, 0.285], ["Al", 0.7832, 0.6825, 0.924], ["Si", 0.0445, 0.348, 0.7668], ["Al", 0.2901, 0.3389, 0.6945], ["Si", 0.8987, 0.6584, 0.5604], ["Si", 0.4857, 0.232, 0.0327], ["O", 0.3007, 0.9113, 0.9014], ["O", 0.2397, 0.9303, 0.326], ["O", 0.4943, 0.8624, 0.8248], ["O", 0.4277, 0.3736, 0.7353], ["Si", 0.511, 0.9812, 0.1373], ["O", 0.6682, 0.7228, 0.8293], ["O", 0.2031, 0.1137, 0.9469], ["Si", 0.4294, 0.435, 0.1868], ["O", 0.2048, 0.6329, 0.1505], ["O", 0.7939, 0.5702, 0.8149], ["O", 0.771, 0.3611, 0.8749], ["O", 0.1919, 0.6142, 0.5897], ["O", 0.4429, 0.9666, 0.2519], ["Al", 0.0977, 0.563, 0.6853], ["O", 0.5299, 0.3692, 0.5424], ["O", 0.822, 0.2746, 0.4543], ["O", 0.1343, 0.6524, 0.8206], ["O", 0.8377, 0.5293, 0.0051], ["Si", 0.7139, 0.214, 0.4043], ["O", 0.41, 0.0797, 0.8393], ["O", 0.8404, 0.9331, 0.2006], ["Si", 0.5477, 0.3886, 0.6771], ["O", 0.019, 0.9755, 0.6293], ["O", 0.8923, 0.5352, 0.222], ["O", 0.5892, 0.2576, 0.9467], ["O", 0.0104, 0.1506, 0.4612], ["O", 0.3776, 0.7407, 0.5957], ["O", 0.1578, 0.4233, 0.724], ["O", 0.4846, 0.3211, 0.134]]}, "structure_after_r2scan": {"lattice_angstrom": [[11.896, 0.191, 0.056], [0.191, 12.044, -0.338], [0.056, -0.338, 11.614]], "sites_fractional": [["O", 0.6514, 0.9667, 0.1672], ["O", 0.1887, 0.8435, 0.5433], ["O", 0.775, 0.6744, 0.6087], ["O", 0.3332, 0.9346, 0.6843], ["Si", 0.0782, 0.1452, 0.9195], ["Si", 0.0998, 0.9422, 0.3051], ["Al", 0.6106, 0.8289, 0.9126], ["Si", 0.8111, 0.6067, 0.3256], ["O", 0.5025, 0.1062, 0.0812], ["O", 0.0391, 0.8321, 0.8009], ["O", 0.9744, 0.3286, 0.6464], ["Si", 0.9141, 0.2207, 0.1224], ["O", 0.6185, 0.4959, 0.695], ["O", 0.2723, 0.4251, 0.177], ["Al", 0.7012, 0.6129, 0.7142], ["Si", 0.0479, 0.7395, 0.8933], ["Al", 0.9116, 0.2345, 0.5507], ["O", 0.4188, 0.5389, 0.1314], ["O", 0.3982, 0.5311, 0.5234], ["Si", 0.3557, 0.9971, 0.3618], ["O", 0.0921, 0.829, 0.2226], ["Si", 0.0445, 0.1775, 0.3289], ["O", 0.3416, 0.5921, 0.7467], ["Si", 0.7329, 0.0164, 0.8091], ["O", 0.291, 0.8332, 0.1221], ["O", 0.3882, 0.9141, 0.4629], ["Si", 0.4134, 0.4041, 0.4773], ["O", 0.0657, 0.2393, 0.8274], ["O", 0.5079, 0.4786, 0.3099], ["O", 0.6379, 0.1656, 0.503], ["O", 0.8172, 0.1266, 0.1122], ["O", 0.9283, 0.7007, 0.9294], ["O", 0.0144, 0.038, 0.8707], ["Si", 0.8475, 0.4602, 0.8768], ["O", 0.8225, 0.1567, 0.634], ["O", 0.9753, 0.5801, 0.6401], ["O", 0.376, 0.2493, 0.9631], ["O", 0.6748, 0.9547, 0.9087], ["O", 0.9522, 0.2445, 0.2532], ["Si", 0.1743, 0.7665, 0.1292], ["Si", 0.7724, 0.0383, 0.2015], ["Si", 0.0554, 0.8774, 0.5444], ["O", 0.7466, 0.109, 0.3203], ["Si", 0.2811, 0.6164, 0.8707], ["O", 0.9006, 0.6281, 0.426], ["O", 0.3091, 0.3309, 0.5381], ["O", 0.682, 0.4478, 0.1633], ["O", 0.6532, 0.0431, 0.6966], ["Si", 0.6853, 0.2564, 0.8574], ["O", 0.0197, 0.1863, 0.0399], ["Si", 0.3207, 0.8599, 0.5662], ["Si", 0.3284, 0.6195, 0.6083], ["Si", 0.3193, 0.1647, 0.8688], ["O", 0.6465, 0.3089, 0.3238], ["O", 0.2661, 0.5187, 0.9588], ["O", 0.3583, 0.1246, 0.4062], ["O", 0.7127, 0.767, 0.0333], ["O", 0.8458, 0.9469, 0.7676], ["Si", 0.3602, 0.8325, 0.003], ["Al", 0.7533, 0.8176, 0.1706], ["O", 0.9711, 0.7804, 0.5708], ["Si", 0.286, 0.5333, 0.1002], ["O", 0.63, 0.2665, 0.7183], ["Si", 0.8109, 0.4591, 0.1247], ["O", 0.0506, 0.0557, 0.2559], ["O", 0.3708, 0.3561, 0.3492], ["O", 0.7575, 0.1432, 0.8602], ["O", 0.8645, 0.3396, 0.0816], ["Si", 0.981, 0.9502, 0.7697], ["O", 0.1615, 0.2394, 0.3283], ["O", 0.7129, 0.5269, 0.3723], ["O", 0.76, 0.7164, 0.2687], ["Si", 0.3955, 0.9401, 0.8064], ["Si", 0.6904, 0.1491, 0.6272], ["O", 0.9791, 0.4352, 0.8559], ["O", 0.0293, 0.9205, 0.4195], ["Al", 0.2834, 0.2472, 0.3997], ["O", 0.4891, 0.878, 0.0441], ["O", 0.1195, 0.776, 0.0036], ["O", 0.2796, 0.2189, 0.7538], ["O", 0.3545, 0.7068, 0.9433], ["Si", 0.6384, 0.4399, 0.2968], ["Al", 0.7856, 0.6724, 0.9297], ["Si", 0.0423, 0.348, 0.7605], ["Al", 0.297, 0.3409, 0.6927], ["Si", 0.9034, 0.6646, 0.5633], ["Si", 0.4868, 0.2339, 0.039], ["O", 0.3068, 0.9108, 0.91], ["O", 0.2317, 0.9616, 0.3248], ["O", 0.4975, 0.853, 0.8175], ["O", 0.431, 0.3827, 0.7332], ["Si", 0.5173, 0.9879, 0.1379], ["O", 0.6705, 0.7096, 0.8342], ["O", 0.2103, 0.1186, 0.9341], ["Si", 0.411, 0.4252, 0.2162], ["O", 0.2041, 0.6373, 0.1486], ["O", 0.8069, 0.561, 0.8047], ["O", 0.7692, 0.3564, 0.8616], ["O", 0.1987, 0.6048, 0.5839], ["O", 0.4433, 0.9764, 0.2518], ["Al", 0.1087, 0.5605, 0.6847], ["O", 0.5307, 0.361, 0.5326], ["O", 0.8112, 0.2896, 0.4603], ["O", 0.1429, 0.6428, 0.8265], ["O", 0.814, 0.5272, 0.0039], ["Si", 0.7135, 0.2215, 0.4009], ["O", 0.4176, 0.0703, 0.8378], ["O", 0.8458, 0.9244, 0.2009], ["Si", 0.5506, 0.3863, 0.6711], ["O", 0.032, 0.9754, 0.6451], ["O", 0.8771, 0.5303, 0.2212], ["O", 0.5917, 0.2659, 0.9561], ["O", 0.0074, 0.1644, 0.4593], ["O", 0.3774, 0.7382, 0.5852], ["O", 0.1583, 0.4187, 0.7244], ["O", 0.477, 0.3181, 0.1497]]}, "run_times": ["r²SCAN and HSE06 on the channel's crystal in our DFT code (8 atoms): 279 s on 16 vCPUs (AMD EPYC).", "melt, quench and vibrations of the glass with PET-MAD, 6 runs (116 atoms): 2,184 to 2,346 s each on 4 vCPUs (AMD EPYC).", "r²SCAN relaxation of the glass in our DFT code, 6 runs (116 atoms): 107 to 225 s each on 16 vCPUs (AMD EPYC, Intel Xeon).", "levels of the glass in our DFT code, once with HSE06 and twice with dielectric-dependent PBE0, 6 runs (116 atoms): 189 to 423 s each on 16 vCPUs (AMD EPYC).", "melt and quench of the insulator on the channel with PET-MAD, 10 runs (274 atoms): 495 to 1,045 s each on 16 vCPUs (AMD EPYC, Intel Xeon).", "r²SCAN relaxation of the stack in our DFT code, 10 runs (274 atoms): 295 to 503 s each on 16 vCPUs (AMD EPYC, Intel Xeon)."]}